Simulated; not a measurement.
{"formula": "CoIn2TeO8", "space_group": "Cmmm", "property": "phonon spectrum", "method": {"name": "harmonic phonons by finite displacements in r²SCAN+U", "program": "Our DFT code for the forces and phonopy 4.13 for the interpolation, with our own scripts for the force constants and sums", "known_error": "In our tests of r²SCAN, 11 of 136 crystals with a measured structure had an imaginary mode, and in 7 crystals whose lowest mode was at 20i to 73i cm⁻¹, VASP's lay within 9 cm⁻¹ of it."}, "notes": ["The electrons are smeared by 0.15 eV, which weakens any anomaly that comes from the Fermi surface.", "The zone's boundary is listed only where a wave doubles the cell.", "r²SCAN can invent an imaginary mode in a magnetic metal: in our test it gave a stable ferromagnet (hcp Co) a large one, in two programs.", "The k-points can move a metal's low modes far: in our tests a denser mesh raised one by half in one metal, and made a large imaginary one real in another.", "A negative frequency is an imaginary one.", "Wavevectors q are in the reciprocal axes of the conventional cell.", "The values leave out spin–orbit coupling.", "The remaining notes are on the crystal's structure and ground state.", "r²SCAN+U can choose the wrong magnetic order, or give one to a crystal that really has none."], "caution": "Some of these results are doubtful; see the notes after them.", "values": {"has_imaginary_modes": null, "highest_frequency_cm-1": 793, "optical_frequencies_at_gamma_cm-1": [82, 99, 116, 151, 164, 165, 190, 212, 235, 249, 257, 260, 273, 282, 286, 298, 369, 379, 388, 425, 449, 479, 513, 518, 521, 555, 556, 569, 593, 668, 688, 692, 786], "frequencies_at_zone_boundary_cm-1": {"q = (0, 0, 1/2)": [17, 90, 91, 104, 138, 154, 166, 189, 192, 192, 194, 204, 219, 236, 240, 246, 312, 332, 336, 342, 362, 367, 368, 480, 484, 486, 501, 518, 553, 568, 581, 585, 656, 692, 707, 783], "q = (1, 0, 1/2)": [55, 104, 106, 112, 116, 185, 187, 188, 191, 194, 198, 199, 203, 208, 242, 257, 291, 304, 354, 357, 358, 375, 423, 428, 466, 494, 498, 509, 522, 560, 569, 593, 691, 707, 708, 778], "q = (1/2, 1/2, 0)": [74, 100, 114, 126, 128, 134, 148, 150, 170, 178, 187, 204, 225, 234, 276, 277, 284, 287, 327, 333, 373, 384, 391, 442, 445, 477, 480, 523, 547, 549, 596, 647, 692, 693, 725, 788], "q = (1, 0, 0)": [74, 84, 85, 87, 130, 133, 145, 171, 183, 191, 217, 227, 228, 255, 267, 271, 281, 284, 308, 314, 396, 401, 412, 450, 457, 484, 496, 520, 525, 556, 566, 604, 691, 701, 711, 776], "q = (1/2, 1/2, 1/2)": [121, 122, 131, 132, 138, 142, 151, 161, 166, 191, 192, 216, 245, 248, 254, 271, 312, 323, 328, 332, 366, 371, 390, 398, 446, 493, 496, 531, 533, 564, 576, 650, 690, 703, 735, 778]}, "dispersion_cm-1": {"(ζ, 0, 0)": {"ζ = 0": [0, 0, 0, 82, 99, 116, 151, 164, 165, 190, 212, 235, 249, 257, 260, 273, 282, 286, 298, 369, 379, 388, 425, 449, 479, 513, 518, 521, 555, 556, 569, 593, 668, 688, 692, 786], "ζ = 1/2*": [51, 98, 112, 122, 123, 131, 152, 174, 175, 186, 193, 209, 228, 235, 269, 279, 286, 288, 325, 345, 364, 382, 385, 439, 445, 473, 490, 535, 554, 567, 596, 607, 674, 695, 734, 792], "ζ = 1": [74, 84, 85, 87, 130, 133, 145, 171, 183, 191, 217, 227, 228, 255, 267, 271, 281, 284, 308, 314, 396, 401, 412, 450, 457, 484, 496, 520, 525, 556, 566, 604, 691, 701, 711, 776]}, "(0, ζ, 0)": {"ζ = 0": [0, 0, 0, 82, 99, 116, 151, 164, 165, 190, 212, 235, 249, 257, 260, 273, 282, 286, 298, 369, 379, 388, 425, 449, 479, 513, 518, 521, 555, 556, 569, 593, 668, 688, 692, 786], "ζ = 1/3*": [-34, 8, 96, 107, 108, 114, 138, 156, 171, 182, 214, 227, 238, 260, 262, 278, 281, 283, 294, 349, 394, 395, 421, 449, 470, 495, 502, 520, 529, 559, 592, 623, 671, 690, 692, 783], "ζ = 1/2*": [-3, 34, 92, 113, 129, 137, 141, 153, 168, 173, 217, 219, 230, 259, 263, 279, 281, 287, 290, 338, 397, 401, 417, 450, 463, 484, 494, 521, 523, 561, 591, 627, 683, 692, 694, 780], "ζ = 1": [74, 84, 85, 87, 130, 133, 145, 171, 183, 191, 217, 227, 228, 255, 267, 271, 281, 284, 308, 314, 396, 401, 412, 450, 457, 484, 496, 520, 525, 556, 566, 604, 691, 701, 711, 776]}, "(0, 0, ζ)": {"ζ = 0": [0, 0, 0, 82, 99, 116, 151, 164, 165, 190, 212, 235, 249, 257, 260, 273, 282, 286, 298, 369, 379, 388, 425, 449, 479, 513, 518, 521, 555, 556, 569, 593, 668, 688, 692, 786], "ζ = 1/4*": [9, 56, 90, 104, 106, 106, 165, 177, 187, 203, 221, 228, 229, 239, 240, 258, 288, 308, 319, 355, 360, 375, 414, 464, 477, 500, 512, 515, 555, 561, 578, 590, 661, 692, 699, 785], "ζ = 1/2": [17, 90, 91, 104, 138, 154, 166, 189, 192, 192, 194, 204, 219, 236, 240, 246, 312, 332, 336, 342, 362, 367, 368, 480, 484, 486, 501, 518, 553, 568, 581, 585, 656, 692, 707, 783]}}, "density_of_states": {"bin_width_cm-1": 40, "percent_of_modes": [0, 2, 8, 9, 10, 9, 7, 7, 5, 6, 4, 5, 5, 6, 4, 2, 3, 5, 2, 3], "percent_imaginary": "<0.1"}, "mean_frequency_cm-1": null, "zero_point_energy_meV_per_atom": null, "vibrational_entropy_J_per_K_mol_atoms": null, "isochoric_heat_capacity_J_per_K_mol_atoms": null}, "structure": {"cell": {"a": 6.502, "b": 6.831, "c": 6.328}, "sites": [["Co", "2a", 0, 0, 0], ["In", "4l", 0, 0.5, 0.2456], ["Te", "2d", 0, 0, 0.5], ["O", "4g", 0.2763, 0, 0], ["O", "4h", 0.2918, 0, 0.5], ["O", "8n", 0, 0.1821, 0.2625]], "relaxed_in": "r²SCAN+U (U = 2.3 eV on Co)", "starting_structure": "a guess, made by putting other elements into a known structure and scaling its cell"}, "ground_state": {"method": "r²SCAN+U", "program": "our DFT code", "energy_above_hull_meV_per_atom": 147, "magnetic_order": "antiferromagnetic", "kind_of_order_is_decided_in_this_method": false}, "notes_on_the_results": {"notes": ["The force constants are from frozen waves at 6 distinct wavevectors, on a superlattice that is at least 9 Å across. The softest waves were calculated again with more k-points. One more wave was calculated, where the interpolation was imaginary.", "It isn't settled whether any mode is imaginary. The lowest calculated mode is 33i cm⁻¹ at q = (0, 2/5, 0). That mode's stiffness is within the calculation's noise of zero. It has 43% of its kinetic energy on In, 33% on O and 17% on Te, and moves the atoms mostly along c. O moves furthest.", "The sums over the modes don't count as values, since they need every mode to be real, which is in doubt. With every imaginary mode taken as a real one of the same size, the sums over the zone give a mean frequency of 354 cm⁻¹, a zero-point energy of 65.8 meV per atom, and at 298 K an entropy of 19.6 and a heat capacity of 19.2 J/(K·mol of atoms). The lowest gap in the spectrum runs from 737 to 776 cm⁻¹.", "It's calculated as a metal, without LO–TO splitting, so if the real crystal has a gap, the top of each band of modes may be too low.", "The forces are those of its calculated antiferromagnetic order at 0 K.", "The dispersion's lines are in the reciprocal axes of the conventional cell, and run from Γ up to the wave that doubles the primitive cell. A point with * is interpolated, which is least sure for the lowest branches, and can make a real mode imaginary. On a superlattice under 10 Å across, a low mode with * can be off by half or more, as one was in our test of HfVGe. A mode with * that lies below the lowest calculated one may be the interpolation's own error. Here the interpolation may well make the lowest modes too soft.", "The remaining notes are on the crystal's structure and ground state.", "The magnetic order is undecided, since the lowest states are too close to rank with confidence.", "The crystal comes out as a metal with its U, which suits insulators: a U favours moments, and an order of charges or orbitals that would open a gap can be missed."]}, "run_times": {"this_property": ["Our DFT code, r²SCAN+U single point, 69 runs (spin-polarised): from 22 s (24 atoms, 240 k-points) to 5.9 min (48 atoms, 300 k-points) on 16 vCPUs, summing to 2.4 h.", "phonopy, phonon spectrum and thermal properties from given force constants (12 atoms): 1 s on 4 vCPUs (AMD EPYC).", "phonopy, phonon density of states from given force constants (12 atoms): 2 s on 4 vCPUs (AMD EPYC).", "phonopy, phonon dispersion from given force constants (12 atoms): 1 s on 4 vCPUs (AMD EPYC).", "Together these used 38 vCPU-hours."]}}